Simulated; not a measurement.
{"formula": "CdC2O4", "space_group": "P2_1/c", "property": "electric field gradients and quadrupole couplings", "method": {"name": "r²SCAN", "program": "dft", "known_error": "In our tests on 74 crystals, 83 quadrupole couplings of various elements lay typically 10% from the measured ones, and within 25% four times in five, though small ones can be far off."}, "notes": ["The gradients are for atoms at rest. Vzz is the tensor's principal value of largest size. A coupling is the size of eQVzz/h, for the isotope's tabulated quadrupole moment Q (Stone, IAEA, INDC(NDS)-0833, 2021). A site's number counts its element's sites in the structure's order.", "The remaining notes are on the crystal's structure and ground state.", "The gap in r²SCAN is typically 20 to 30% too narrow, by our tests."], "caution": "Some of these results are doubtful; see the notes after them.", "structure": {"cell": {"a": 5.829, "b": 5.295, "c": 6.356, "beta": 122.77}, "sites": [["Cd", "2a", 0, 0, 0], ["C", "4e", 0.4552, 0.1209, 0.5382], ["O", "4e", 0.2121, 0.1941, 0.3909], ["O", "4e", 0.3741, 0.7284, 0.7625]], "relaxed_in": "r²SCAN", "starting_structure": "a measured one from the Crystallography Open Database"}, "values": {"sites": {"Cd": {"Vzz_1e21_V_per_m2": -10.4, "asymmetry": 0.63}, "C": {"Vzz_1e21_V_per_m2": 3.92, "asymmetry": 0.33}, "O1": {"Vzz_1e21_V_per_m2": 9.77, "asymmetry": 0.9, "Vzz_axis": "towards a neighbouring C", "isotope": "17O", "quadrupole_coupling_size_MHz": 6.05, "highest_NQR_line_MHz": 1.63}, "O2": {"Vzz_1e21_V_per_m2": -11.2, "asymmetry": 0.65, "Vzz_axis": "at 85° to its shortest bond (to C)", "isotope": "17O", "quadrupole_coupling_size_MHz": 6.92, "highest_NQR_line_MHz": 1.94}}}, "ground_state": {"method": "r²SCAN", "program": "dft", "energy_above_hull_meV_per_atom": 86, "magnetic_order": "none"}, "notes_on_the_results": {"notes": ["By Löwdin's projections, O1's p orbital along the axis of Vzz holds 1.48 electrons, and the two across it 1.72 each on average; O2's p orbital along the axis of Vzz holds 1.81 electrons, and the two across it 1.53 each on average. These counts move charge from anions to cations, so they compare only between sites with like neighbours, and to about 0.03 electron. In our tests such counts followed large changes of a gradient, but not always those of about 10%.", "Where the asymmetry is near 1, Vzz's sign and axis say little."]}, "run_times": {"this_property": ["r²SCAN single point with electric field gradients (14 atoms, 252 k-points): 16 s on 4 vCPUs (AMD EPYC).", "r²SCAN single point (14 atoms, 252 k-points): 19 s on 4 vCPUs (AMD EPYC).", "Together these used 2.3 vCPU-minutes."]}}